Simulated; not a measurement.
{"formula": "Sn2B2O5", "space_group": "P1", "property": "piezoelectric response", "method": {"name": "r²SCAN, from the Berry phases and stresses of strained cells, the Born charges and the vibrations at Γ, at 0 K", "program": "dft", "known_error": "In our tests of r²SCAN on three crystals like wurtzite, d₃₃ was 2 to 20% from the measured one, and a soft crystal's coefficients, or those whose electrons' and atoms' parts largely cancel, can be much further off."}, "notes": ["The coefficients are the independent ones of one domain, in Voigt's notation, with x along a and y in the plane of a and b. e is for a held strain, and d for a free crystal. Both change sign in the inverted crystal.", "The values leave out spin–orbit coupling.", "The remaining notes are on the crystal's structure and ground state.", "The gap in r²SCAN is typically 20 to 30% too narrow, by our tests."], "structure": {"cell": {"a": 6.851, "b": 7.158, "c": 7.808, "alpha": 76.76, "beta": 77.17, "gamma": 72.99}, "sites": [["Sn", "1a", 0, 0, 0], ["Sn", "1a", 0.003, 0.0504, 0.5154], ["Sn", "1a", 0.1807, 0.5266, 0.3263], ["Sn", "1a", 0.5665, 0.9472, 0.8605], ["Sn", "1a", 0.6698, 0.468, 0.648], ["Sn", "1a", 0.7456, 0.4684, 0.179], ["B", "1a", 0.0379, 0.6313, 0.7962], ["B", "1a", 0.1864, 0.2974, 0.6969], ["B", "1a", 0.1968, 0.3375, 1.0013], ["B", "1a", 0.4974, 0.8446, 0.3984], ["B", "1a", 0.5226, 0.1455, 0.1619], ["B", "1a", 0.533, 0.1466, 0.4837], ["O", "1a", 0.0143, 0.259, 0.0804], ["O", "1a", 0.0453, 0.1679, 0.7296], ["O", "1a", 0.0676, 0.5101, 0.6732], ["O", "1a", 0.1181, 0.5547, 0.9507], ["O", "1a", 0.3061, 0.2517, 0.8409], ["O", "1a", 0.3227, 0.2792, 0.521], ["O", "1a", 0.3335, 0.3052, 0.1322], ["O", "1a", 0.4745, 0.9525, 0.2322], ["O", "1a", 0.5006, 0.6479, 0.4407], ["O", "1a", 0.5268, 0.9387, 0.5238], ["O", "1a", 0.6173, 0.2021, 0.2935], ["O", "1a", 0.6654, 0.1646, 0.6024], ["O", "1a", 0.6719, 0.1241, 0.9962], ["O", "1a", 0.903, 0.4072, 0.4052], ["O", "1a", 0.9259, 0.8256, 0.7657]], "relaxed_in": "r²SCAN", "starting_structure": "a guess, made by putting other elements into another crystal's structure, and relaxing or resizing it with learned potentials"}, "values": {"largest_longitudinal_e_C_per_m2": 0.35, "largest_longitudinal_d_pC_per_N": 7.9, "largest_shear_d_pC_per_N": 18.6, "size_of_hydrostatic_d_pC_per_N": 4.3, "largest_longitudinal_g_mV_m_per_N": 73.2, "largest_thickness_coupling_k2_percent": 0.9, "largest_shear_thickness_coupling_k2_percent": 2.6, "largest_clamped_film_e31f_C_per_m2": 0.42, "largest_harvesting_figure_GPa": 1.6, "e_C_per_m2": {"e11": -0.21, "e12": -0.01, "e13": -0.11, "e14": 0.18, "e15": -0.12, "e16": -0.07, "e21": 0.12, "e22": -0.08, "e23": 0.02, "e24": 0.04, "e25": -0.02, "e26": -0.14, "e31": -0.03, "e32": -0.11, "e33": 0.1, "e34": 0.16, "e35": -0.19, "e36": -0.15}, "d_pC_per_N": {"d11": -2.2, "d12": 0.0, "d13": -1.2, "d14": 6.0, "d15": -0.7, "d16": -8.1, "d21": 1.9, "d22": -2.6, "d23": -0.8, "d24": 4.2, "d25": 1.6, "d26": -11.0, "d31": -0.2, "d32": -2.7, "d33": 0.8, "d34": 6.1, "d35": -2.6, "d36": -12.4}}, "ground_state": {"method": "r²SCAN", "program": "dft", "energy_above_hull_meV_per_atom": 31, "magnetic_order": "none"}, "notes_on_the_results": {"notes": ["Elastic constants, with the atoms free and no field: C₁₁ = 95.4, C₁₂ = 34.2, C₁₃ = 25.5, C₂₂ = 105, C₂₃ = 27.5, C₃₃ = 117, C₄₄ = 49.5, C₅₅ = 42.4 and C₆₆ = 21.1 GPa, among others.", "The longitudinal e is largest in size along (x, y, z) = (0.79, −0.19, 0.58), at −0.35 C/m². Of that, −0.20 comes from the electrons with the atoms held, and −0.15 from the atoms' shifts, to which the vibration at 187 cm⁻¹ (54% O and 38% Sn, by kinetic energy) gives −0.26.", "A plate's most nearly longitudinal thickness vibration has a coupling k² of up to 0.9%, with the plate's normal along (x, y, z) = (0.90, −0.09, 0.43). Along it, the static permittivity with the cell held is 12.6, and the stiffness against stretching is 108 GPa. A shear thickness vibration's k² is up to 2.6%, with the normal along (x, y, z) = (0.16, 0.85, 0.50). Its motion is along (x, y, z) = (0.91, 0.17, −0.38), with an e of 0.26 C/m² in size and a stiffness at zero field of 23.9 GPa. The static permittivity along that normal is 12.4.", "In a film that its substrate holds in the plane, the transverse coefficient e₃₁,f, which is the charge on its faces for a stretch in the plane, is up to 0.42 C/m² in size, with the film's normal along (x, y, z) = (0.76, 0.54, 0.37). With that normal, e₃₁,f is +0.42 C/m² for a stretch along (x, y, z) = (0.65, −0.55, −0.53), against −0.24 for one across that. Of the +0.42, +0.14 comes from the electrons with the atoms held, and +0.28 from the atoms' shifts, to which the vibration at 87 cm⁻¹ (89% Sn, by kinetic energy) gives +0.17. The harvesting figure e₃₁,f²/ε is up to 1.6 GPa, with the normal along (x, y, z) = (0.73, 0.59, 0.33), where the film's relative permittivity is 12.2.", "In size, the largest longitudinal d is 7.9 pC/N, along (x, y, z) = (0.65, 0.75, 0.07). The largest voltage coefficient g of a plate with electrodes on its faces, which is d over the free crystal's permittivity, both along its normal, is 73.2 mV m/N, along (x, y, z) = (0.63, 0.78, 0.06). The largest shear coefficient of any cut is 18.6 pC/N in size, with the field along (x, y, z) = (0.50, 0.29, 0.82), and the shear in the plane normal to the field. The hydrostatic coefficient, which is the polarisation that an equal pressure on all sides gives, is 4.3 pC/N in size."]}, "run_times": {"this_property": ["r²SCAN DFPT Γ-point phonons, permittivity and Born charges with their ground state (27 atoms, 48 k-points, further k-points of its own for the field's response): 7.0 min on 16 vCPUs (Intel Xeon).", "r²SCAN single point with Berry-phase polarisation, 13 runs (27 atoms, 4×4×4 k-mesh): 18 to 29 s each on 16 vCPUs (Intel Xeon), summing to 4.9 min.", "Together these used 3.2 vCPU-hours."]}}